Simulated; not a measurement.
{"formula": "Tm2NpN4", "space_group": "Pbam", "property": "effective masses", "method": {"name": "r²SCAN without spin–orbit coupling or phonons, as the bare bands' conductivity masses, averaged over each edge's carriers at 300 K", "program": "Our DFT code and BoltzTraP2 26.3.1"}, "notes": ["A carrier's mass is the harmonic mean over directions.", "The distance to the next band is the least at one k-point, among the states within 0.1 eV of the edge.", "Real 4f levels, which are left out, can lie within the gap, and then take the place of a band edge.", "The moments are held in their order, which a real crystal may have lost at 300 K. Another order, even of nearly the same energy, can halve or double a heavy mass.", "Values are capped at 50 mₑ. A heavier mass is only rough, and the interpolation's noise can make it far too light.", "In reality an actinide's 5f bands are much changed by spin–orbit coupling and by correlation, which are left out, so the figures for any edge that is made of them are only a rough guide.", "The remaining notes are on the crystal's structure and ground state.", "Tm is calculated as trivalent, with its 4f electrons held in the core, so their moment and levels are left out. Its PAW file is pslibrary's, regenerated with an added f projector that was set by agreement with VASP.", "Tm's empty 4f level may really lie below the conduction band, and narrow the gap.", "A partly filled 5f shell has several states in r²SCAN, and a calculation can end in one that is up to 0.1 eV per atom above the lowest, with another gap and another ranking of the magnetic orders.", "The ground state's moments on neptunium are the spins alone, without the orbital moments that spin–orbit coupling brings. The real moments on neptunium, and their order, may be quite different, or they may vanish.", "r²SCAN puts the filled 5f levels of neptunium too high and the empty ones too low, so the real gap may be much wider than r²SCAN's.", "With spin–orbit coupling a gap in r²SCAN is usually too narrow, so it needn't be nearer the real one than the gap without.", "The ground state's values with spin–orbit coupling are our DFT code's without it, plus the changes that VASP finds in r²SCAN, since our DFT code can't add it with our PAW files that hold 4f electrons in the core.", "r²SCAN can choose the wrong magnetic order, or give one to a crystal that really has none."], "caution": "Some of these results are doubtful; see the notes after them.", "structure": {"cell": {"a": 5.704, "b": 9.46, "c": 3.483}, "sites": [["Tm", "4g", 0.0687, 0.3218, 0], ["Np", "2b", 0, 0, 0.5], ["N", "4g", 0.2352, 0.0464, 0], ["N", "4h", 0.142, 0.8038, 0.5]], "relaxed_in": "r²SCAN", "starting_structure": "a calculated one from the Alexandria database"}, "values": {"electron_mass_mₑ": 1.3, "electron_masses_by_direction_mₑ": {"along c": 0.88, "along a": 0.92, "along b": 9.9}, "electron_density_of_states_mass_mₑ": 2.9, "effective_density_of_conduction_states_at_300_K_per_cm3": 1.2e+20, "distance_to_the_next_conduction_band_of_its_spin_eV": 0.0, "hole_mass_mₑ": 6.1, "hole_masses_by_direction_mₑ": {"along b": 3.9, "along a": 4.3, "along c": "over 50"}, "hole_density_of_states_mass_mₑ": 7.5, "effective_density_of_valence_states_at_300_K_per_cm3": 5.2e+20, "distance_to_the_next_valence_band_of_its_spin_eV": 0.0}, "ground_state": {"method": "r²SCAN", "program": "our DFT code", "energy_above_hull_meV_per_atom": 0, "magnetic_order_without_4f_moments": "antiferromagnetic"}, "notes_on_the_results": {"notes": ["Two bands of one spin meet at the conduction bottom, to within 5 meV.", "Holes: 3.90 mₑ along b, 4.32 along a and 200 along c, with a harmonic mean of 6.08. Their density-of-states mass, with all bands and valleys, is 7.51 mₑ. At the edge's own wavevector, the next band of its spin lies 0.17 eV lower. Among the states within 0.1 eV of the edge, that vertical distance falls to zero.", "The gap of these bands, 1.01 eV, is well under HSE06's, 2.17, so their edges may be other states than the real ones, or have other shapes.", "The magnetic cell is twice as large as the crystal's primitive cell. That folds the bands, so the next band can be the same one, brought from another wavevector.", "The remaining notes are on the crystal's structure and ground state.", "The ground state's band edges weren't searched for again with spin–orbit coupling, so its gap with that may be too wide."], "on_the_method": {"known_error": "We have no test on magnets or on bands as narrow as its holes', whose masses depend strongly on the functional, and whose real carriers often hop as small polarons."}}, "run_times": {"this_property": ["Our DFT code, r²SCAN single point with band energies, 7 runs (28 atoms, 96 k-points, spin-polarised): from 24 s (bands at 62 k-points) to 3.2 min (bands at 320 k-points) on 16 vCPUs, summing to 13 min.", "BoltzTraP2, band interpolation and Boltzmann transport (28 atoms, 20 bands, 454 irreducible k-points): 30 s on 4 vCPUs (AMD EPYC).", "Together these used 3.4 vCPU-hours."]}}